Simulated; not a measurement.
{"material": "amorphous SiO₂/largely crystalline HfO₂ with an oxide layer of Ag", "family": "dipole layers between amorphous silica and largely crystalline hafnia", "design": {"dopant": "Ag", "codopant": null, "share": 50}, "added_cations_1e14_per_cm2": {"Ag": 7.26}, "method": "Learned potentials made this structure. NEP89 quenched the two films, and PET-MAD relaxed them, and then, with every mass set to 25 u, melted the middle of the stack at 5000 K, held it at 3200 K for 4.5 ps, cooled it to 1400 K in 9 ps and then to 100 K, and relaxed it. r²SCAN at 500 eV (PAW, Γ point, dipole correction) then relaxed it for up to 12 steps, towards 0.12 eV/Å. Atoms tagged 0 stayed where the potentials put them, and those tagged 2 moved as one body. The undoped stacks' and crystalline oxides' values were calculated beforehand in the DFT code, with the same PAW files. A threshold shift is the vacuum step of a blank, which is the same stack with a layer of HfO₂, less this stack's.", "check_against_measurements": "This method missed its check: for six elements, differences between mean shifts were 0.32 V off, where 0.25 was allowed and predicting no change gives 0.44. That supports a large change's direction, and not its size. The other quantities are unchecked. No measured shift was compared for Ag.", "limits": "There is no silicon channel, gate metal or fixed charge, and the layer was put at the interface by hand. The potentials have no explicit long-range electrostatics. PET-MAD's energies favour large dipoles more than r²SCAN's do, so it probably exaggerates differences between layers. The slab's free faces can set its gap. The melt's height is fixed by an assumed volume for each oxide, which the added thickness mostly repeats.", "note": "This is one small glass. Its step scatters from glass to glass by 0.6 to 1.2 V, depending on the layer, so only the mean of many is a prediction. A state's shares are as the DFT code divides it among the atoms, and another division would give other shares.", "zero_of_the_shifts": "The blank only adds HfO₂ to HfO₂, which should shift nothing, yet its vacuum step lies 0.26 ± 0.05 V from that of the stack with no layer, for an unknown cause. So the zero of these shifts is unsure by about that much, and those from the blank were mostly more negative than the measured ones.", "threshold_shift_of_all_cells_V": {"mean": -0.943, "standard_error": 0.082, "cells": 121, "mean_from_the_stack_with_no_layer": -0.669}, "r2SCAN": {"vacuum_step_hafnia_less_silica_eV": 0.373, "slab_gap_eV": 1.888, "highest_filled_state_shares": {"O": 0.65, "Si": 0.0, "Hf": 0.02, "Ag": 0.32}, "lowest_empty_state_shares": {"O": 0.37, "Si": 0.04, "Hf": 0.02, "Ag": 0.56}, "threshold_shift_V": -2.296, "largest_force_left_eV_per_angstrom": 0.102, "dopants": {"Ag": {"effective_coordination_number": 2.8, "oxygen_bond_angstrom": 2.277, "share_of_its_oxygens_on_Si": 0.44, "share_of_its_oxygens_on_Hf": 0.67}}, "Si_O_Si_bridges": 45, "oxygens_on_one_Si": 6, "O_O_bonds": 0}, "structure_from_the_learned_potentials": {"cell_angstrom": [10.5, 10.5, 29.0], "elements": "O O O O O Si O Si O O O O Si O Si O Si O Si O O O O Si O Si Si Si O Si O O O Si O Si Si O Si Si O O Si O O Si O Si O O O O O O O Si Si O O O O Si O O O O O O Si O O Si O O O O Hf O Hf Hf Hf Hf O O O O O O O Hf O O O O O O Hf O Hf Hf O O O O O O Hf O O O O Hf O Hf O O O Hf O Hf O O O O Hf O O O O O Hf Hf Hf O O Hf Hf O O Hf O Hf Hf Hf Ag Ag O Ag O Ag Ag O Ag O Ag Ag", "tags": "111010001010100110011111111010010001111111010010001100111010000001000010112111222221212221211121221211112122112121212222221122122212111112112112111111111111", "positions_angstrom": [[4.913, 1.266, 10.741], [2.585, 7.662, 10.232], [5.16, 7.366, 10.488], [7.817, 4.798, 8.238], [1.104, 4.043, 12.437], [1.522, 1.25, 6.487], [5.402, 3.393, 7.981], [4.64, 0.647, 6.618], [6.096, 9.883, 13.388], [2.52, 8.545, 5.667], [4.027, 4.507, 10.03], [1.077, 5.396, 6.968], [4.873, 0.077, 9.65], [9.558, 6.74, 8.199], [8.636, 4.002, 7.082], [9.408, 1.124, 9.655], [3.823, 7.44, 11.371], [3.071, 0.876, 6.373], [10.462, 2.067, 8.841], [3.868, 8.642, 12.47], [1.039, 6.544, 13.076], [7.544, 7.073, 9.502], [3.925, 0.788, 13.087], [7.872, 4.38, 11.613], [7.997, 2.818, 11.153], [1.148, 5.081, 13.757], [4.481, 9.811, 13.443], [1.106, 8.886, 6.385], [6.346, 4.88, 11.265], [4.436, 5.568, 5.986], [0.708, 10.421, 5.924], [0.602, 3.063, 9.983], [4.964, 9.688, 5.985], [10.241, 6.297, 6.78], [1.336, 2.779, 5.882], [7.566, 9.548, 12.771], [4.752, 4.688, 11.468], [8.087, 0.29, 11.857], [3.925, 1.856, 11.888], [8.912, 1.483, 11.19], [3.92, 5.968, 12.117], [8.993, 5.181, 10.594], [2.011, 4.146, 6.514], [8.57, 9.226, 13.982], [1.316, 8.785, 8.011], [4.153, 4.334, 8.466], [2.385, 1.942, 11.438], [5.995, 3.208, 6.457], [0.04, 7.7, 6.002], [4.352, 5.691, 7.607], [10.271, 1.767, 12.07], [8.244, 4.662, 13.104], [7.597, 3.036, 6.351], [9.241, 5.176, 6.112], [3.314, 10.024, 9.724], [0.987, 2.727, 11.533], [6.611, 8.061, 10.352], [9.753, 3.099, 7.823], [7.37, 8.274, 11.775], [5.626, 4.54, 5.592], [3.855, 8.33, 7.906], [4.02, 8.399, 6.276], [4.667, 7.1, 5.54], [5.421, 1.825, 5.853], [1.115, 1.322, 8.032], [6.129, 9.554, 9.842], [2.792, 3.655, 7.867], [5.012, 0.698, 8.203], [2.661, 8.774, 8.928], [3.067, 4.83, 5.472], [4.452, 3.334, 12.308], [8.626, 5.834, 9.168], [0.503, 5.828, 17.441], [5.677, 4.065, 15.049], [2.236, 1.889, 23.527], [1.542, 3.031, 17.51], [3.774, 9.093, 19.477], [5.69, 5.405, 19.895], [7.486, 8.286, 23.1], [2.234, 5.7, 22.004], [0.485, 8.287, 23.102], [0.486, 3.036, 23.102], [7.486, 6.813, 21.712], [9.118, 0.222, 19.797], [0.485, 9.538, 21.517], [2.304, 0.338, 19.873], [0.486, 1.565, 21.712], [5.736, 7.141, 23.526], [0.486, 4.288, 21.519], [3.891, 4.689, 19.343], [9.233, 9.58, 23.473], [2.568, 4.899, 14.508], [4.31, 4.713, 17.301], [0.007, 4.734, 14.835], [9.234, 1.889, 23.526], [1.009, 0.252, 17.587], [3.986, 8.286, 23.103], [7.484, 1.564, 21.712], [5.272, 0.003, 16.472], [5.735, 5.7, 22.004], [4.262, 1.848, 16.753], [6.583, 3.187, 18.663], [9.723, 2.167, 16.009], [6.716, 1.361, 16.268], [2.235, 7.14, 23.528], [9.335, 5.724, 19.93], [5.734, 0.451, 22.001], [9.235, 7.139, 23.527], [1.832, 8.301, 19.332], [2.184, 5.607, 19.867], [3.983, 4.286, 21.521], [0.47, 9.858, 19.267], [7.485, 9.537, 21.516], [0.015, 3.954, 16.73], [3.983, 9.536, 21.518], [4.351, 7.412, 18.625], [2.233, 9.581, 23.476], [2.234, 0.451, 22.002], [0.486, 6.814, 21.713], [9.235, 0.451, 22.001], [5.735, 1.89, 23.526], [5.734, 4.332, 23.478], [7.253, 7.354, 19.094], [3.556, 2.794, 19.316], [7.485, 3.036, 23.102], [3.985, 1.564, 21.713], [3.79, 10.144, 17.789], [3.985, 6.813, 21.716], [7.483, 4.287, 21.519], [2.232, 4.331, 23.479], [7.596, 4.9, 19.128], [9.236, 5.7, 22.003], [5.944, 7.179, 17.518], [9.102, 3.835, 18.136], [9.734, 8.345, 18.863], [5.872, 3.11, 16.849], [4.256, 5.313, 15.406], [9.235, 4.329, 23.475], [5.737, 10.058, 19.797], [7.55, 9.253, 19.361], [5.736, 9.582, 23.475], [2.7, 1.529, 18.102], [0.468, 6.672, 19.142], [3.985, 3.036, 23.103], [9.407, 0.329, 15.13], [8.559, 2.936, 14.397], [4.091, 9.682, 15.005], [0.211, 3.114, 19.63], [5.128, 7.034, 15.663], [8.561, 1.502, 17.957], [0.776, 6.162, 10.838], [7.026, 5.45, 17.224], [10.067, 7.84, 13.646], [6.555, 9.17, 17.351], [1.836, 9.973, 15.721], [7.869, 5.546, 15.121]]}, "structure_after_r2SCAN": {"cell_angstrom": [10.5, 10.5, 29.0], "elements": "O O O O O Si O Si O O O O Si O Si O Si O Si O O O O Si O Si Si Si O Si O O O Si O Si Si O Si Si O O Si O O Si O Si O O O O O O O Si Si O O O O Si O O O O O O Si O O Si O O O O Hf O Hf Hf Hf Hf O O O O O O O Hf O O O O O O Hf O Hf Hf O O O O O O Hf O O O O Hf O Hf O O O Hf O Hf O O O O Hf O O O O O Hf Hf Hf O O Hf Hf O O Hf O Hf Hf Hf Ag Ag O Ag O Ag Ag O Ag O Ag Ag", "tags": "111010001010100110011111111010010001111111010010001100111010000001000010112111222221212221211121221211112122112121212222221122122212111112112112111111111111", "positions_angstrom": [[4.905, 1.218, 10.78], [2.572, 7.652, 10.21], [5.146, 7.289, 10.399], [7.817, 4.798, 8.238], [1.158, 4.07, 12.392], [1.522, 1.25, 6.487], [5.402, 3.393, 7.981], [4.64, 0.647, 6.618], [6.149, 9.854, 13.246], [2.52, 8.545, 5.667], [4.07, 4.441, 10.032], [1.077, 5.396, 6.968], [4.853, 0.071, 9.652], [9.558, 6.74, 8.199], [8.636, 4.002, 7.082], [9.42, 1.114, 9.646], [3.829, 7.396, 11.314], [3.071, 0.876, 6.373], [10.462, 2.067, 8.841], [3.911, 8.634, 12.357], [1.237, 6.421, 13.467], [7.513, 7.054, 9.413], [3.954, 0.718, 13.156], [7.896, 4.335, 11.644], [8.002, 2.772, 11.15], [1.306, 4.85, 13.887], [4.548, 9.725, 13.41], [1.106, 8.886, 6.385], [6.364, 4.848, 11.341], [4.436, 5.568, 5.986], [0.708, 10.421, 5.924], [0.641, 3.04, 9.973], [4.964, 9.688, 5.985], [10.241, 6.297, 6.78], [1.336, 2.779, 5.882], [7.609, 9.434, 12.694], [4.761, 4.644, 11.484], [8.212, 0.196, 11.855], [3.943, 1.799, 11.961], [8.946, 1.451, 11.193], [3.909, 5.936, 12.068], [8.974, 5.186, 10.602], [2.011, 4.146, 6.514], [8.534, 8.938, 13.9], [1.316, 8.785, 8.011], [4.153, 4.334, 8.466], [2.406, 1.903, 11.496], [5.995, 3.208, 6.457], [0.04, 7.7, 6.002], [4.352, 5.691, 7.607], [10.299, 1.776, 12.056], [8.366, 4.569, 13.116], [7.597, 3.036, 6.351], [9.241, 5.176, 6.112], [3.286, 10.043, 9.697], [1.026, 2.726, 11.528], [6.577, 8.019, 10.277], [9.753, 3.099, 7.823], [7.382, 8.202, 11.666], [5.626, 4.54, 5.592], [3.855, 8.33, 7.906], [4.02, 8.399, 6.276], [4.667, 7.1, 5.54], [5.421, 1.825, 5.853], [1.115, 1.322, 8.032], [6.087, 9.518, 9.805], [2.792, 3.655, 7.867], [5.012, 0.698, 8.203], [2.661, 8.774, 8.928], [3.067, 4.83, 5.472], [4.477, 3.292, 12.336], [8.626, 5.834, 9.168], [0.792, 5.202, 17.48], [5.87, 3.419, 15.064], [2.452, 1.162, 23.55], [1.756, 2.347, 17.451], [3.977, 8.437, 19.492], [5.911, 4.709, 19.899], [7.702, 7.56, 23.123], [2.45, 4.973, 22.028], [0.702, 7.561, 23.126], [0.702, 2.309, 23.125], [7.702, 6.086, 21.735], [9.322, -0.474, 19.804], [0.701, 8.811, 21.541], [2.52, -0.356, 19.88], [0.702, 0.838, 21.735], [5.953, 6.415, 23.549], [0.702, 3.561, 21.543], [4.097, 3.982, 19.388], [9.45, 8.854, 23.496], [2.749, 4.489, 14.506], [4.512, 4.041, 17.34], [0.164, 4.341, 14.884], [9.451, 1.162, 23.549], [1.199, -0.414, 17.607], [4.202, 7.559, 23.126], [7.701, 0.837, 21.735], [5.483, -0.632, 16.497], [5.951, 4.973, 22.027], [4.519, 1.2, 16.817], [6.834, 2.484, 18.689], [9.937, 1.747, 15.803], [6.957, 0.702, 16.306], [2.451, 6.413, 23.551], [9.567, 5.009, 19.952], [5.951, -0.276, 22.025], [9.452, 6.413, 23.551], [2.05, 7.621, 19.376], [2.396, 4.894, 19.896], [4.2, 3.559, 21.544], [0.681, 9.166, 19.291], [7.701, 8.81, 21.539], [0.259, 3.375, 16.722], [4.2, 8.809, 21.542], [4.545, 6.739, 18.681], [2.449, 8.854, 23.499], [2.451, -0.276, 22.026], [0.702, 6.088, 21.736], [9.452, -0.275, 22.024], [5.952, 1.164, 23.55], [5.951, 3.605, 23.501], [7.48, 6.675, 19.123], [3.723, 2.1, 19.335], [7.702, 2.309, 23.126], [4.202, 0.837, 21.736], [3.988, 9.464, 17.777], [4.201, 6.086, 21.739], [7.699, 3.56, 21.542], [2.449, 3.604, 23.502], [7.821, 4.201, 19.169], [9.452, 4.974, 22.026], [6.142, 6.503, 17.604], [9.334, 3.201, 18.096], [9.959, 7.651, 18.881], [6.129, 2.464, 16.872], [4.464, 4.675, 15.468], [9.451, 3.603, 23.499], [5.946, 9.396, 19.822], [7.761, 8.579, 19.391], [5.952, 8.855, 23.498], [2.907, 0.85, 18.096], [0.698, 6.001, 19.198], [4.202, 2.309, 23.127], [9.437, -0.065, 15.07], [8.682, 2.653, 14.297], [4.252, 9.333, 14.936], [0.508, 2.479, 19.6], [5.343, 6.381, 15.717], [8.884, 0.874, 17.957], [0.579, 6.339, 11.286], [7.202, 4.751, 17.262], [10.155, 7.66, 13.825], [6.738, 8.486, 17.383], [1.825, 9.285, 15.673], [8.028, 5.157, 15.233]]}, "run_times": ["melt and quench of 2 cells with the learned potential PET-MAD, 64 runs (156 atoms): 2,082 to 5,046 s each on 4 vCPUs (AMD EPYC, Intel Xeon).", "r²SCAN relaxation, 124 runs (156 atoms): 103 to 966 s each on 16 vCPUs (AMD EPYC, Intel Xeon).", "HSE06 single point, 4 runs (156 atoms): 426 to 676 s each on 16 vCPUs (AMD EPYC, Intel Xeon)."]}